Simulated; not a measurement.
{"film": "amorphous In–Ga–Zn oxide (In:Ga:Zn = 3:2:1)", "defect": "a doubly ionised oxygen vacancy", "series": "Oxygen vacancies in whole cells of amorphous In–Ga–Zn oxides, from film to film", "method": "Plane-wave PAW DFT in our DFT code, at the one k-point (¼, ¼, ¼) and at the film's own fixed lattice. r²SCAN found the structures, with the middle of a smooth cutoff at 330 eV in the searches and then at 540 eV. HSE06, DD-PBE0 and HISS are single points at those structures, at 510 eV. DD-PBE0 has 1/ε∞ = 0.267 of exact exchange, by the film's calculated ε∞, and HISS is a double range-separated hybrid. An even number of electrons was relaxed without spin, and then tested for a lower magnetic state in r²SCAN, but not in the hybrids. \"HSE06, relaxed\" has each structure converged again in HSE06. The search alone was at the k-point (½, ½, ½). A site is named by the metals about its O in the perfect film. A vacancy's site is the O's place that is left over when all O are matched to those by the least movement. The vacancy was relaxed at every O, and again with each near O halfway into it. Further starts came from a learned potential, which relaxed nine hard shakes at every O, and annealed the 16 lowest sites for 16 ps at up to 900 K. The neutral vacancy was relaxed at every O and about the lowest ionised forms, with metals drawn together, but had no anneal of its own, which may raise the level. A neutral form counts only if it keeps its electrons, though one that gives them to the conduction band may lie lower. A minimum or a hop wasn't kept if its atoms that move over 0.5 Å (16 or more, for a neutral form) form a chain across the cell, and so join their own images. A glass can relax for good when it's disturbed. So at low or limiting minima the defect was undone and the film relaxed, and any gain of over 0.05 eV was added back there, and at each minimum that is nearer to that film than to the first. That test can miss a gain, so a low site may still owe some of its depth to one. It can also find a gain that a form hadn't taken, which puts that form too high. A vacancy's O was put back in its own place and in other holes, 24 of them for the lowest sites. Hops between those minima were then tried in rounds, the likeliest to carry the flow first, by nudged elastic bands, and each saddle was converged and relaxed down both sides. It gets the lesser of their gains, and lies no lower than either. A converged elastic band also joins its own ends, at its top, and a low one that failed to was run longer, with twice the images. A band can step over a narrow saddle or a gain, or pass through a minimum or a hop that spans the cell, and so may join its ends too low. A minimum's chain across the cell was counted from the first film. But once the search had ended, up to two refused minima of charge +2 were tested further, if they lay over 0.05 eV under the lowest and had no chain as counted from a film that had relaxed for good. Each was kept if it stayed that low after more tests for a gain, and also after allowing for its change against plain vacancies in a cell four times as large. A gain that those tests found was also added back at any kept minimum that is nearer to its film than to every earlier one. The long-range barrier is the top of the lowest way that was found from a site to its own periodic image, over the cell's lowest site, without the zero-point energy. The diffusivity D is that of one defect in equilibrium on the whole periodic network, as the mean of three axes. The search aims at the lowest way in any direction, so D is often that of one channel, which repeats from cell to cell. Rates are from harmonic transition-state theory with quantum modes and no thermal expansion, times Skodje and Truhlar's tunnelling factor for a parabolic barrier. A prefactor is one saddle's rate divided by exp(−barrier/kT), so it includes the zero-point energy, which the barrier leaves out. Every method's rate has r²SCAN's prefactor, in which any other mode within 15 cm⁻¹ of zero counts as 15. The modes are the whole cell's, at the search's settings. A site's share of the time includes its vibrations' free energy, and a rate from the lowest site counts only for that site's share. Only the sites and saddles that matter most were converged at 540 eV, and have their own hybrids and modes. The rest keep the search's energies, moved as those moved on average, though a hybrid can reorder them by a few tenths of an eV. A linear fit of ours, of the hybrids' energies to interatomic distances, then picked any further minima of charge +2 that a hybrid might put under the lowest, and up to three of those were converged too. One was passed over if it lay in another relaxed film, or if its own or a neighbour's undoing showed a gain in r²SCAN, or by that fit one of over half its depth in a hybrid. No value is the fit's. It also picked saddles to converge, where their assumed heights made a hybrid's way across seem too low or too high. A step's free energy is never taken as lower than that of either end. Where unconverged minima more than halved D in that way, the weightiest were converged too. A missed hop would make D too low, and a missed deeper site too high. A real film also has rarer and deeper sites than one cell, and other defects that trap, so fewer defects should move more slowly there. A formation energy has the Fermi level at the same method's conduction edge, with the atoms at rest, counts O from ½O₂ and H from ½H₂, and has Kumagai and Oba's correction for a charge's images, as the mean over the cell's converged structures at that charge. The level is the Fermi level at which the lowest forms that were found at the two charges tie, wherever they lie in the cell. It's counted from that edge, so one in the gap is negative. D is the vacancy's, as the net flow of O that it carries, and not a tracer's. D at the edge is for the Fermi level at the conduction edge, if the ionised vacancy freely becomes the cell's lowest neutral one, which is assumed not to move. That one's hops would raise it, and a lower neutral form would lower it. It leaves out the charge +1, and the change in vibrations between those two. In, Ga and Zn count as bonded to O within 2.65, 2.35 and 2.5 Å, and to H within 2.45, 2.2 and 2.25. A bond to O is broken or made if it passes that by 0.15 Å on both sides. Each quantity is over those cells that have it. Without the gains that were added back, r²SCAN's mean barrier in the search would be 1.40 eV and not 1.27.", "film's_making": "The film is modelled by 8 cubic, periodic and stoichiometric cells of 174 atoms, with no surface and no hydrogen of their own. A learned potential cooled each from a melt, at 10 K/ps from 1,900 to 700 K, at no pressure. r²SCAN relaxed the cells to zero pressure, though a cube keeps a shear stress of about 1 GPa, and aged them: it put a vacancy (neutral, and +2) or a proton at each O, or a hydride beside each metal atom, relaxed, undid that and relaxed again, and kept any form that was over 0.04 eV lower with no O–O or metal–metal bond. A wider search can still find lower ones. A sputtered or ALD film isn't made so, and its structure may differ.", "known_errors": {"sites": "In six cells of different compositions, r²SCAN's search for the ionised vacancy went on with more starts at every O, about 65% more hops and a longer anneal at 1,000 K, which lowered the lowest site in two, by 0.05 and 0.15 eV (2 and 10% of the long-range barrier). None of those cells was of lowered density. A minimum that is nearer to several relaxed films than to the first takes the greatest of their gains, which may be too much. At the search's own sites every method takes r²SCAN's gain, which the lowest has in about a third of the cells. Some of a site's depth in a hybrid may be a gain of the film's that r²SCAN lacks. The remaining tests were of defects at single sites in such films. Forms in five compositions were relaxed again in cells eight times as large, in r²SCAN at the lower cutoff and with no new search. Some bare vacancies then gave their electrons to the band, and fell by 0.4 to 1.5 eV (30% of r²SCAN's gap or more), so the small cell can hold forms that a film wouldn't. They were all three neutral ones whose filled level lay within 0.3 eV of the conduction edge, three of 13 from there to 0.7, and seven of nine at +1 within 0.6, but none of 13 deeper forms. With electrons kept at the defect, 39 levels moved by 0.05 eV (root mean square; 4% of that gap), and 81 formation energies by 0.06, but 20 others, in which more than five atoms move over 0.5 Å, by 0.18 (15%). At the same structures, 16 r²SCAN levels differed in VASP by 0.04 eV, and 40 formation energies by 0.07 (root mean squares; 3 and 5% of the gap). From each method's conduction edge, 29 levels lay on average 0.57 eV higher in r²SCAN than in the RPA with G₀W₀'s edge, and 0.40 higher in HSE06 (19 and 14% of G₀W₀'s gap). DD-PBE0's and HISS's differed from the RPA's by 2 and 5% of it (root mean squares), though their gaps are 17% wider.", "diffusion": "An ionised vacancy's change fills much of so small a cell, so one cell's figures are rough. In six cells of different compositions, r²SCAN's search went on with more starts at every O, about 65% more hops and a longer anneal at 1,000 K. That found a lower way across in three, by 0.10 to 0.32 eV, and moved the barrier by 0.13 eV (root mean square; 9%) and D at 300 °C by 0.9 of a decade. In 12 cells the lowest site and the two weightiest saddles were converged again in a cell eight times as large, in r²SCAN at the lower cutoff and with no new search. The heights of 19 saddles moved by 0.27 eV (root mean square; 19% of the mean barrier), and by up to 0.8, while 5 didn't converge. None of those cells was of lowered density. A minimum that is nearer to several relaxed films than to the first takes the greatest of their gains, which may be too much. At the search's own sites every method takes r²SCAN's gain, which the lowest has in about a third of the cells. Some of a site's depth in a hybrid may be a gain of the film's that r²SCAN lacks. The remaining tests were of single hops in such films. At the full cutoff and with opposite finite differences, 12 hops' r²SCAN prefactors moved by 0.08 of a decade (root mean square; 20%), but the harmonic approximation itself wasn't tested. At the same structures, 31 r²SCAN barriers differed in VASP by 0.05 eV (root mean square; 6%). Against the RPA at the same structures, 36 barriers of defects with H were on average 12% lower in r²SCAN, and 7 to 8% in HSE06 and DD-PBE0, while HISS's scattered by 12%. For 24 of bare vacancies, the root mean square difference was 5% in HSE06 and DD-PBE0, 10% in r²SCAN and 14% in HISS."}, "lab_check": {"sites": "We found no measured thermodynamic level or formation energy of this defect in an amorphous film, so those and their trends with composition are unchecked. In crystalline ZnO, each method makes the vacancy deep, with no stable +1 charge, as is observed. Its filled level's depth there was 32% (1.0 eV) less than its absorption peak's energy in HSE06, which misses our bar of 0.8 eV, and 9 to 11% less in DD-PBE0 and HISS. With no bar set, 53 neutral vacancies' filled levels in amorphous InGaZnO₄ were compared with the mean optical depths of states in two sorts of transistor, which were put down to vacancies only by comparison with DFT. On average HSE06's were 17 and 31% too shallow, DD-PBE0's 36 and 13% too deep, and HISS's within 15%. HSE06's gap of amorphous InGaZnO₄ is 21% under measured ones, and DD-PBE0's and HISS's are 8 to 9% over.", "diffusion": "We found no measured barrier or rate that is known to be this defect's, so these values are unchecked. Models of films' anneals and transistors' drift that were built on like calculations have missed their tests against measurements."}, "density_g/cm³": 6.15, "cells": 8, "the level (+2/0) between a cell's lowest forms, from the conduction edge, in eV": {"cells": 8, "mean": {"r²SCAN": 0.35, "HSE06": 0.21, "DD-PBE0": -0.15, "HISS": -0.03, "HSE06, relaxed": 0.17}, "standard_deviation": {"r²SCAN": 0.2, "HSE06": 0.21, "DD-PBE0": 0.21, "HISS": 0.21, "HSE06, relaxed": 0.2}, "least": {"r²SCAN": 0.11, "HSE06": -0.04, "DD-PBE0": -0.38, "HISS": -0.27, "HSE06, relaxed": -0.08}, "most": {"r²SCAN": 0.59, "HSE06": 0.48, "DD-PBE0": 0.13, "HISS": 0.3, "HSE06, relaxed": 0.41}}, "a cell's lowest formation energy at charge +2, with the Fermi level at the conduction edge, in eV": {"cells": 8, "mean": {"r²SCAN": 1.84, "HSE06": 1.89, "DD-PBE0": 2.64, "HISS": 2.75, "HSE06, relaxed": 1.98}, "standard_deviation": {"r²SCAN": 0.26, "HSE06": 0.26, "DD-PBE0": 0.27, "HISS": 0.31, "HSE06, relaxed": 0.23}, "least": {"r²SCAN": 1.57, "HSE06, relaxed": 1.68}, "most": {"r²SCAN": 2.15, "HSE06": 2.21, "DD-PBE0": 2.98, "HISS": 3.27, "HSE06, relaxed": 2.21}}, "a cell's lowest formation energy at charge 0, with the Fermi level at the conduction edge, in eV": {"cells": 8, "mean": {"r²SCAN": 2.55, "HSE06": 2.31, "DD-PBE0": 2.35, "HISS": 2.68, "HSE06, relaxed": 2.31}, "standard_deviation": {"r²SCAN": 0.35, "HSE06": 0.37, "DD-PBE0": 0.36, "HISS": 0.36, "HSE06, relaxed": 0.36}, "least": {"r²SCAN": 1.8, "HSE06": 1.52, "DD-PBE0": 1.57, "HISS": 1.88, "HSE06, relaxed": 1.52}, "most": {"r²SCAN": 2.87, "HSE06": 2.64, "DD-PBE0": 2.67, "HISS": 2.96, "HSE06, relaxed": 2.64}}, "the long-range barrier at charge +2, in eV": {"cells": 8, "mean": {"r²SCAN": 1.27, "HSE06": 1.41, "DD-PBE0": 1.44, "HISS": 1.64, "HSE06, relaxed": 1.41}, "standard_deviation": {"r²SCAN": 0.17, "HSE06": 0.21, "DD-PBE0": 0.22, "HISS": 0.24, "HSE06, relaxed": 0.21}, "least": {"r²SCAN": 1.01, "HSE06": 1.17, "DD-PBE0": 1.19, "HISS": 1.31, "HSE06, relaxed": 1.14}, "most": {"r²SCAN": 1.5}}, "D's activation energy from 100 to 400 °C, in eV": {"cells": 8, "mean": {"r²SCAN": 1.22, "HSE06": 1.39, "DD-PBE0": 1.42, "HSE06, relaxed": 1.39}, "standard_deviation": {"r²SCAN": 0.16, "HSE06": 0.23, "DD-PBE0": 0.24, "HISS": 0.26, "HSE06, relaxed": 0.23}, "least": {"r²SCAN": 0.99, "HSE06": 1.08, "DD-PBE0": 1.1, "HISS": 1.3, "HSE06, relaxed": 1.06}, "most": {"r²SCAN": 1.44}}, "the formation energy at charge +2 at the top of the lowest way of hops across a cell, with the Fermi level at the conduction edge, in eV": {"cells": 8, "mean": {"r²SCAN": 3.12, "HSE06": 3.31, "DD-PBE0": 4.08, "HISS": 4.39, "HSE06, relaxed": 3.38}, "standard_deviation": {"r²SCAN": 0.23, "HSE06": 0.21, "DD-PBE0": 0.21, "HISS": 0.19, "HSE06, relaxed": 0.21}, "least": {"r²SCAN": 2.73, "HSE06": 3.01, "DD-PBE0": 3.76, "HISS": 4.09, "HSE06, relaxed": 3.08}, "most": {"r²SCAN": 3.4, "HSE06": 3.59, "DD-PBE0": 4.36, "HISS": 4.6, "HSE06, relaxed": 3.68}}, "log10 of D, in cm²/s, at 100 °C": {"cells": 8, "mean": {"r²SCAN": -18.1, "HSE06": -19.8, "DD-PBE0": -20.1, "HISS": -22.4, "HSE06, relaxed": -19.8}, "standard_deviation": {"r²SCAN": 1.8, "HSE06": 2.2, "DD-PBE0": 2.3, "HISS": 2.9, "HSE06, relaxed": 2.2}}, "log10 of D, in cm²/s, at 200 °C": {"cells": 8, "mean": {"r²SCAN": -14.5, "HSE06": -15.8, "DD-PBE0": -16.1, "HISS": -17.8, "HSE06, relaxed": -15.8}, "standard_deviation": {"r²SCAN": 1.3, "HSE06": 1.6, "DD-PBE0": 1.7, "HISS": 2.2, "HSE06, relaxed": 1.6}}, "log10 of D, in cm²/s, at 300 °C": {"cells": 8, "mean": {"r²SCAN": -12.3, "HSE06": -13.2, "DD-PBE0": -13.4, "HISS": -14.9, "HSE06, relaxed": -13.2}, "standard_deviation": {"r²SCAN": 1.1, "HSE06": 1.2, "DD-PBE0": 1.3, "HISS": 1.7, "HSE06, relaxed": 1.2}}, "log10 of D, in cm²/s, at 400 °C": {"cells": 8, "mean": {"r²SCAN": -10.7, "HSE06": -11.4, "DD-PBE0": -11.6, "HISS": -12.8, "HSE06, relaxed": -11.4}, "standard_deviation": {"r²SCAN": 1.0, "HSE06": 0.9, "DD-PBE0": 1.0, "HISS": 1.4, "HSE06, relaxed": 1.0}}, "log10 of D at the edge, in cm²/s, at 100 °C": {"cells": 8, "mean": {"r²SCAN": -18.1, "HSE06": -20.0, "DD-PBE0": -24.7, "HISS": -25.2, "HSE06, relaxed": -20.2}, "standard_deviation": {"r²SCAN": 1.8, "HSE06": 2.2, "DD-PBE0": 4.2, "HISS": 3.3, "HSE06, relaxed": 2.4}}, "log10 of D at the edge, in cm²/s, at 200 °C": {"cells": 8, "mean": {"r²SCAN": -14.5, "HSE06": -15.9, "DD-PBE0": -19.6, "HISS": -20.0, "HSE06, relaxed": -16.1}, "standard_deviation": {"r²SCAN": 1.3, "HSE06": 1.6, "DD-PBE0": 3.3, "HISS": 2.5, "HSE06, relaxed": 1.7}}, "log10 of D at the edge, in cm²/s, at 300 °C": {"cells": 8, "mean": {"r²SCAN": -12.3, "HSE06": -13.3, "HSE06, relaxed": -13.4}, "standard_deviation": {"r²SCAN": 1.1, "HSE06": 1.2, "DD-PBE0": 2.6, "HISS": 2.0, "HSE06, relaxed": 1.3}}, "log10 of D at the edge, in cm²/s, at 400 °C": {"cells": 8, "mean": {"r²SCAN": -10.7, "HSE06": -11.5, "DD-PBE0": -13.9, "HISS": -14.3, "HSE06, relaxed": -11.5}, "standard_deviation": {"r²SCAN": 1.0, "HSE06": 0.9, "DD-PBE0": 2.1, "HISS": 1.6, "HSE06, relaxed": 1.0}}, "r²SCAN's_energy_at_charge_+2_after_a_plain_relaxation,_over_its_cell's_mean,_by_the_metals_about_the_O_eV": {"In2GaZn": "-0.12, with a standard deviation of 0.63 over 76 sites", "In3Zn": "-0.08, with a standard deviation of 0.62 over 63 sites", "In2Ga2": "-0.05, with a standard deviation of 0.68 over 51 sites", "InGaZn": "-0.05, with a standard deviation of 0.71 over 68 sites", "In3Ga": "-0.04, with a standard deviation of 0.69 over 88 sites", "In3": "-0.03, with a standard deviation of 0.60 over 49 sites", "In2Ga": "0.00, with a standard deviation of 0.65 over 138 sites", "In4": "0.01, with a standard deviation of 0.49 over 42 sites", "InGa2Zn": "0.03, with a standard deviation of 0.75 over 27 sites", "In2Zn": "0.08, with a standard deviation of 0.73 over 22 sites", "InGa2": "0.08, with a standard deviation of 0.79 over 80 sites", "InGaZn2": "0.08, with a standard deviation of 0.76 over 22 sites", "In2Zn2": "0.18, with a standard deviation of 0.55 over 14 sites", "Ga2Zn": "0.25, with a standard deviation of 0.81 over 26 sites", "Ga3": "0.47, with a standard deviation of 0.71 over 13 sites"}}